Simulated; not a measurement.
{"formula": "NiSb2F8", "space_group": "C2/c", "property": "magnetic ground state among collinear orders", "method": {"name": "r²SCAN+U (U = 2.4 eV on Ni)", "program": "dft", "known_error": "On oxides and halides with a U in our tests, it told rightly whether a magnet has a net moment or is an antiferromagnet in 158 of 184, missed measured ordered moments by 0.3 μB on average, and gave an order to 10 of 11 that really have none. Its competing phases and elements may have used one too. Put on one zero, their energies agreed within 0.13 meV per atom in nine of ten, but about one magnetic run in fifty ended in another state."}, "notes": ["The moments are spins alone, and a site's is that within a sphere whose radius is about 0.4 of its atom's shortest bond.", "A label such as F2 counts that element's sites, in the structure's order.", "The values with spin–orbit coupling rest on a further run, with no atom moved and the spins started along c. All the others leave it out.", "In our tests on five chlorides and bromides, the gap in r²SCAN with a U was up to 1.5 eV too narrow. We have tested no fluoride, whose gap may be several eV too narrow."], "caution": "Some of these results are doubtful; see the notes after them.", "structure": {"cell": {"a": 11.448, "b": 8.098, "c": 9.569, "beta": 121.41}, "sites": [["Ni", "4e", 0, 0.1654, 0.25], ["Sb", "8f", 0.2243, 0.0486, 0.6448], ["F", "8f", 0.0856, 0.145, 0.1165], ["F", "8f", 0.1306, 0.3371, 0.3963], ["F", "8f", 0.1418, 0.0029, 0.9082], ["F", "8f", 0.1519, 0.3688, 0.7866]], "relaxed_in": "r²SCAN+U (U = 2.4 eV on Ni)", "starting_structure": "a calculated one from the Alexandria database"}, "values": {"magnetic_order": "antiferromagnetic", "kind_of_order_is_decided_in_this_method": true, "net_moment_μB_per_formula_unit": 0.0, "site_moments_μB": {"Ni": [1.75, -1.75], "F2": [0.03, -0.03]}, "with_spin_orbit": {"sizes_of_spin_moments_μB": {"Ni": 1.75}}, "without_it_on_the_same_k_points": {"sizes_of_spin_moments_μB": {"Ni": 1.75}}, "list_of_orders": [{"order": "the ground state's order (spins opposed in all of the Ni–Ni pairs at 5.38 Å, all at 5.48 Å and none at 7.01 Å)", "energy_meV_per_magnetic_atom": -0.5}, {"order": "spins opposed in half of the Ni–Ni pairs at 5.38 Å, all at 5.48 Å and half at 7.01 Å", "energy_meV_per_magnetic_atom": -0.4}, {"order": "spins opposed in all of the Ni–Ni pairs at 5.38 Å, half at 5.48 Å and half at 7.01 Å", "energy_meV_per_magnetic_atom": -0.3}, {"order": "spins opposed in none of the Ni–Ni pairs at 5.38 Å, all at 5.48 Å and all at 7.01 Å", "energy_meV_per_magnetic_atom": -0.3}, {"order": "parallel spins", "energy_meV_per_magnetic_atom": 0}]}, "ground_state": {"method": "r²SCAN+U", "program": "dft", "energy_above_hull_meV_per_atom": 62}, "notes_on_the_results": {"notes": ["By their coarse meshes of k-points, the list's energies can be several meV off.", "The lowest orders that were compared lie within 1 meV per magnetic atom of each other, so in this method the crystal would order only below about 10 K, if at all, unless other pairs of spins couple more strongly.", "Spins are opposed in all of the Ni–Ni pairs at 5.38 Å and in all at 5.48 Å. The spins form alternating (001) layers, 4.1 Å apart.", "This is the lowest state found from 11 collinear starts. The list's distances and energies, per Ni, are from rougher runs with fewer k-points, on the structure relaxed from parallel spins. With the full k-points, and relaxed only where that promised a gain, this state lies 0.5 meV per Ni below parallel spins. Relaxing this order promised next to no gain, so its structure is the one to which the parallel start relaxed. The list leaves out further states, from −0.3 up."]}}